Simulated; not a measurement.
{"formula": "LaVO4", "space_group": "P2_1/c", "property": "point defect", "of": {"defect": "O vacancy", "site": ["O", "4e", 0.391, 0.2202, 0.1183]}, "method": {"name": "HSE06 supercell at one k-point, with the atoms held where r²SCAN left them after a search in PBEsol, and corrected for its size, with a higher spin's energy counted from its closed shell's by a second code", "program": "VASP 6.6.1, with our DFT code for the band gap and the permittivities, our DFT code for the energy of a higher spin against its closed shell, and pydefect 0.10.1 for the correction", "known_error": "Seven anion vacancies' levels were 0.5 eV from measured ones on average. None of those checks against measurement had a state whose energy was counted from its closed shell's by a second code, as one is here."}, "notes": ["In such a compound of V, HSE06's gap may be too wide as well as too narrow, and the levels' depths err with it.", "The remaining notes are on the crystal's structure and ground state.", "A real form can lie above another if it is made at high pressure or temperature. DFT can also misrank two forms, as r²SCAN puts rutile above anatase, and hcp Co above bcc.", "In our tests on thirteen oxides of pentavalent V, the gap in r²SCAN was from 13% narrower than the measured one to 30% wider, and more often wider."], "caution": "Some of these results are doubtful; see the notes after them.", "values": {"host_band_gap_eV": 5.15, "stable_charges": [2, 1, 0], "further_charges_may_be_stable": true, "transition_levels": [{"charges": "+2/+1", "above_valence_band_eV": 3.11, "below_conduction_band_eV": 2.04}, {"charges": "+1/0", "above_valence_band_eV": 3.49, "below_conduction_band_eV": 1.66}]}, "structure": {"cell": {"a": 6.724, "b": 7.29, "c": 8.4, "beta": 125.73}, "sites": [["La", "4e", 0.1756, 0.1564, 0.2781], ["V", "4e", 0.3138, 0.6649, 0.1988], ["O", "4e", 0.1116, 0.6562, 0.6141], ["O", "4e", 0.1814, 0.0016, 0.7541], ["O", "4e", 0.3424, 0.6054, 0.0181], ["O", "4e", 0.391, 0.2202, 0.1183]], "relaxed_in": "r²SCAN", "starting_structure": "a measured one from the Crystallography Open Database"}, "ground_state": {"method": "r²SCAN", "program": "our DFT code", "energy_above_hull_meV_per_atom": 10, "magnetic_order": "none"}, "notes_on_the_results": {"notes": ["Charges from +2 to 0 were calculated, in a supercell of 72 atoms whose images lie 9.9 Å apart. There, at one mean-value k-point, away from Γ, VASP relaxed seven defect structures with PBEsol, and then, with r²SCAN, the best at each charge that the defect held. A relaxation stops, often at its first step in the second functional, once it is predicted to gain under 4 meV more in the first or 8 meV in the second, and that gain is counted. One that runs out of steps may have up to 50 meV left. The size correction (after Kumagai and Oba) uses a static permittivity of 13.4 to 18.7 by axis. Of three sites it is on the one that is lowest at a charge of +2, by 0.30 and 0.31 eV in PBEsol. Its other charges were started only there, and on another site its levels may differ. Of the four sites that O has, only three were calculated.", "VASP then ran HSE06 on three of the defect's structures and on the perfect cell, with the atoms held. Those are the states that were stable in r²SCAN or might become so, and the hybrid hasn't tested any other charge. The valence-band top is the perfect cell's highest level, moved by r²SCAN's step from its k-point to the true top, and the gap of 5.2 eV is HSE06's by our DFT code.", "As the Fermi level rises through the gap, the defect's charge goes from +2 to +1, then 0. (+2/+1) lies 3.11 eV above the valence-band top and 2.04 eV below the conduction-band bottom. (+1/0) lies 3.49 eV above the valence-band top and 1.66 eV below the conduction-band bottom. No negative state was found to be stable in the gap.", "At a charge of +2, one O atom nearby moves 2.3 Å, into the empty site (so that the vacancy is then on that atom's site), and then has 1 V at 1.67 Å and 1 La at 2.43 Å. At a charge of +1, with one unpaired electron and 90% of the atoms' spin on one V, one O atom nearby moves 2.2 Å, into the empty site (so that the vacancy is then on that atom's site), and then has 1 V at 1.69 Å and 1 La at 2.39 Å. At a charge of 0, with two unpaired electrons and 88% of the atoms' spin on two V, one O atom nearby moves 2.4 Å, into the empty site (so that the vacancy is then on that atom's site), and then has 1 V at 1.73 Å and 1 La at 2.33 Å.", "Where a closed shell's last filled and first empty orbitals lay close in energy and were at least partly localised, our DFT code relaxed it in r²SCAN both without spin and as a triplet. For the charge of 0, where they lay 0.16 eV apart, the triplet was then relaxed in VASP too, and there it lies 0.62 eV lower than the closed shell, and so takes its place. Our DFT code then ran HSE06 on both spins, each held at its own structure in r²SCAN. The higher spin's energy is VASP's for the closed shell plus our DFT code's difference, and its atoms' spins are our DFT code's, by Hirshfeld's partition. In HSE06 the triplet at 0 is 1.54 eV lower than the closed shell, and takes its place. No state with opposed spins and no net moment was sought.", "At a charge of +1, HSE06 leaves a force of 1.4 eV/Å, net of any in the perfect cell, on an atom, so that state might gain up to some tenths of an eV by relaxing.", "No run was made at a negative charge, since the search stops where PBEsol shows no level of the defect's own for more electrons, so such a state isn't ruled out.", "Each charge's spin was chosen at a k-point that splits degenerate levels, and in PBEsol unless another came close there or a triplet was run as above, so a higher one may be the true one. At a charge of +2, +1 and 0 the vacancy has moved from the site that is named to a neighbouring one, which may be of another kind. Only the nearest neighbours are listed, so longer bonds may be left out.", "The remaining notes are on the crystal's structure and ground state.", "The crystal lies 10 meV per atom above another structure of this formula, one from the Materials Project in space group I4_1/amd."]}, "run_times": {"this_property": ["Our DFT code, r²SCAN single point (24 atoms, 36 k-points): 26 s on 4 vCPUs (Intel Xeon).", "Our DFT code, HSE06 single point with band energies (24 atoms, 20 k-points, bands at 3 k-points): 2.5 min on 16 vCPUs (AMD EPYC).", "Our DFT code, r²SCAN single point with band energies (24 atoms, 60 k-points, bands at 4 k-points): 11 s on 16 vCPUs (AMD EPYC).", "Our DFT code, r²SCAN DFPT Γ-point phonons, permittivity and Born charges with their ground state (24 atoms, 36 k-points, further k-points of its own for the field's response): 1.7 min on 16 vCPUs (AMD EPYC).", "pydefect, finite-size charge corrections, 9 runs: 2 to 3 s each on 4 vCPUs (AMD EPYC), summing to 26 s.", "Our DFT code, r²SCAN relaxation of a supercell's atoms, to compare its spins, 2 runs (71 atoms, 1 k-point): 67 s (2 steps) and 10 min (spin-polarised, 5 steps) on 4 vCPUs (Intel Xeon).", "Our DFT code, HSE06 single point of a supercell, to compare its spins, 2 runs (71 atoms, 1 k-point): 7.0 min and 14 min (spin-polarised) on 4 vCPUs (Intel Xeon).", "Its runs, timed or not, include those on the perfect crystal, and the semilocal search for the defect's structures."]}}